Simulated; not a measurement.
{"material": "amorphous As₁₀Se₉₀", "family": "infrared chalcogenide glasses", "design": {"base": "Se", "second": "As", "second_percent": 10, "third": null, "third_percent": 0, "fourth": null, "fourth_percent": 0}, "nominal_atomic_percent": {"As": 10.0, "Se": 90.0}, "method": "One cell of this glass, which learned potentials quenched from the melt and DFT then relaxed. One cell's values scatter about the glass's. The melts were cooled under a load, which was chosen to bring six trial glasses near their measured densities. So fast a quench leaves more disorder than a real glass has, and the composition may really crystallise or unmix. VASP then calculated the cells in r²SCAN+rVV10 at one k-point, without spin. A cell counts as relaxed if no force is over 0.15 eV/Å. A learned potential proposes how the ions follow a strain or a field, and directions in which it slides are pinned. That can leave one cell's modulus a fifth too high. The moduli are Voigt's averages, an upper bound. Neighbours are counted within 0.4 Å of the sum of their covalent radii but not across four-membered rings, and their means are over the atoms. The mean bond length averages each kind of bond's median. The formation energy is from the elements' crystals and molecules, whose runs had their own cutoff and k-meshes, with no correction. The electrons' responses are plain r²SCAN's. The spectrum is of independent electrons on a finer mesh, with the empty bands raised by HSE06's shift. Tauc's line is fitted where α is 100,000 to 400,000 per cm. The index is at 1550 nm, from that spectrum alone. The index leaves out the defects' absorption, below the Tauc gap or under 0.25 eV in r²SCAN. A nearly gapless cell's index can be a fifth from the others'.", "check_against_measurements": {"summary": "Against measurements on chalcogenide films and glasses, this method's mean error, and its root-mean-square error in a change, were: density 3% low and 4% (32 cases, and 1 with no value); Young's modulus 14% low and 20% (32 cases); index 7% high and 11% (18 cases); dielectric constant κ 4% high and 24% (8 cases, and 2 with no value); Tauc gap 22% low and 29% (27 cases). Over amorphous materials of all sorts, they were 1% high and 2% for 50 bond lengths, and 1% high and 13% for 53 coordination numbers. Between like materials the Tauc gap did no better than predicting no change. There were too few cases to judge dielectric constant κ. No formation energy or thermal conductivity was compared.", "properties": {"density": {"bar": "met", "least_change_taken_as_resolved": "10%"}, "Young's modulus": {"bar": "missed, with an error in a change of 20%, against a bar of 13% and 44% for predicting no change", "least_change_taken_as_resolved": "22%"}, "refractive index": {"bar": "missed, with an error in a change of 11%, against a bar of 3.5% and 22% for predicting no change", "least_change_taken_as_resolved": "13%"}, "mean bond length": {"bar": "missed, with an error in a change of 2.7% among films, against a bar of 2% and 22% for predicting no change", "least_change_taken_as_resolved": "4%"}, "mean coordination number": {"bar": "missed, with an error in a change of 13% (15% among films), against a bar of 10% and 69% for predicting no change", "least_change_taken_as_resolved": "17%"}}, "failed": {"Tauc gap, between like materials": "an error in a change of 29%, against a bar of 9% and 24% for predicting no change"}}, "atoms_in_the_cell": {"As": 10, "Se": 90}, "density_g_per_cm3": 4.349, "youngs_modulus_gpa": 15.178, "mean_coordination": 2.1, "mean_bond_length_angstrom": 2.381, "formation_energy_ev_per_atom": 0.062, "static_dielectric_constant": 10.01, "refractive_index": 2.762, "tauc_gap_ev": 1.541, "bulk_modulus_gpa": 11.888, "shear_modulus_gpa": 5.895, "electronic_dielectric_constant": 7.633, "hse06_gap_between_levels_at_gamma_ev": 1.737, "failures": [], "structure_from_the_learned_potential": {"cubic_cell_side_angstrom": 14.508, "positions_angstrom": {"As": [[1.658, 6.005, 12.522], [11.146, 3.642, 10.305], [9.532, 7.557, 8.325], [7.53, 11.689, 3.92], [14.109, 2.384, 1.754], [0.707, 12.157, 11.917], [13.442, 2.901, 7.582], [13.064, 2.381, 13.146], [4.646, 11.911, 11.427], [8.231, 7.018, 0.611]], "Se": [[5.179, 11.223, 3.814], [4.828, 1.434, 0.23], [1.841, 0.922, 5.565], [3.57, 2.447, 3.533], [8.589, 5.286, 10.964], [12.809, 11.036, 8.636], [3.097, 8.929, 11.553], [10.788, 3.839, 2.822], [12.037, 5.942, 10.566], [6.472, 7.128, 6.094], [6.958, 0.758, 0.949], [7.761, 11.77, 6.382], [8.653, 9.175, 9.873], [3.97, 14.498, 5.854], [3.304, 0.809, 1.914], [8.018, 0.404, 4.262], [2.438, 12.058, 10.267], [13.879, 12.633, 1.943], [11.347, 3.95, 6.95], [8.084, 9.447, 3.198], [14.293, 14.084, 10.817], [14.08, 9.635, 13.282], [5.67, 6.664, 2.649], [3.923, 6.775, 12.188], [12.008, 9.919, 12.221], [9.684, 13.833, 2.966], [11.836, 12.299, 0.821], [1.498, 13.513, 13.759], [9.186, 11.98, 12.513], [4.577, 14.244, 10.795], [6.566, 5.419, 4.525], [10.63, 6.148, 2.614], [1.498, 9.213, 6.435], [5.45, 4.951, 1.155], [10.906, 3.316, 12.678], [8.636, 8.096, 6.166], [2.04, 3.919, 7.685], [12.994, 3.52, 3.59], [13.054, 0.583, 6.906], [3.292, 12.277, 0.12], [1.328, 8.412, 10.137], [3.577, 3.31, 11.045], [2.326, 4.266, 2.573], [2.659, 11.286, 6.559], [7.727, 4.675, 0.391], [13.011, 12.87, 4.108], [10.585, 6.655, 0.306], [7.584, 7.969, 12.996], [13.35, 2.641, 9.981], [9.495, 12.426, 10.28], [4.789, 10.525, 6.065], [2.909, 5.036, 9.556], [5.863, 9.217, 14.019], [9.9, 12.626, 6.693], [2.699, 5.757, 4.456], [7.002, 12.778, 13.216], [12.542, 7.23, 6.986], [10.559, 0.048, 10.387], [13.548, 6.047, 8.819], [1.572, 6.961, 0.238], [2.516, 7.961, 8.125], [8.495, 1.722, 7.962], [12.15, 9.177, 10.01], [0.687, 14.405, 7.464], [14.508, 9.616, 3.417], [4.941, 1.05, 7.72], [8.091, 5.688, 8.696], [14.45, 6.514, 5.664], [3.757, 4.576, 6.142], [12.209, 14.146, 11.966], [11.238, 10.031, 1.07], [6.364, 4.319, 11.261], [2.304, 9.767, 2.951], [7.549, 2.166, 2.762], [5.768, 11.372, 9.343], [13.842, 7.597, 0.135], [6.824, 0.568, 10.811], [6.472, 2.73, 7.141], [11.508, 10.822, 6.743], [2.043, 3.628, 12.905], [13.942, 7.327, 3.533], [11.7, 0.267, 3.761], [2.608, 10.059, 0.621], [10.433, 9.622, 3.244], [14.016, 4.129, 0.113], [6.848, 11.155, 0.413], [12.325, 1.216, 0.622], [9.992, 2.142, 6.241], [6.928, 2.333, 12.364], [6.303, 9.093, 9.497]]}}, "structure_relaxed_by_dft": {"cubic_cell_side_angstrom": 14.422, "positions_angstrom": {"As": [[1.803, 5.919, 12.453], [11.153, 3.585, 10.332], [9.534, 7.453, 8.306], [7.445, 11.601, 3.818], [13.835, 2.217, 2.126], [0.638, 12.07, 11.892], [13.447, 3.042, 7.68], [13.002, 2.391, 13.288], [4.543, 11.816, 11.288], [8.153, 6.952, 0.408]], "Se": [[5.098, 11.033, 3.569], [4.738, 1.437, 0.266], [1.859, 0.928, 5.591], [3.538, 2.495, 3.57], [8.511, 5.236, 10.898], [12.564, 11.403, 8.648], [3.108, 8.896, 11.494], [10.472, 3.941, 2.794], [11.867, 5.967, 10.461], [6.637, 7.155, 6.008], [6.787, 0.6, 1.024], [7.507, 11.524, 6.281], [8.626, 9.278, 9.618], [4.014, 14.41, 5.749], [3.126, 0.9, 1.923], [8.183, 0.35, 4.247], [2.308, 11.985, 10.158], [14.031, 12.495, 2.044], [11.309, 4.027, 7.084], [8.11, 9.377, 3.097], [14.123, 14.05, 10.887], [13.823, 9.39, 13.154], [5.689, 6.621, 2.602], [4.051, 6.757, 12.044], [11.764, 9.709, 12.062], [9.872, 13.686, 2.951], [11.991, 12.254, 0.868], [1.502, 13.441, 13.68], [9.045, 11.886, 12.354], [4.447, 14.181, 10.753], [6.598, 5.404, 4.482], [10.467, 6.281, 2.63], [1.304, 9.448, 6.479], [5.45, 4.889, 1.123], [10.951, 3.514, 12.743], [8.867, 7.924, 6.027], [2.194, 3.649, 7.541], [12.546, 3.466, 3.782], [13.061, 0.721, 6.94], [3.291, 12.174, 0.151], [1.325, 8.278, 10.102], [3.56, 3.235, 10.901], [2.291, 4.35, 2.677], [2.703, 11.331, 6.458], [7.711, 4.577, 0.288], [13.109, 12.467, 4.22], [10.549, 6.731, 0.311], [7.507, 7.914, 12.722], [13.438, 2.778, 10.096], [9.326, 12.446, 10.148], [4.615, 10.156, 5.714], [2.734, 4.924, 9.441], [5.809, 9.115, 13.869], [9.485, 12.704, 6.731], [2.755, 5.831, 4.547], [6.856, 12.669, 13.057], [12.5, 7.316, 6.875], [10.429, 0.165, 10.356], [13.478, 6.236, 8.826], [1.506, 6.871, 0.225], [2.367, 7.992, 7.988], [8.5, 1.69, 7.903], [12.119, 9.322, 9.769], [0.751, 14.368, 7.55], [14.394, 9.329, 3.133], [5.04, 0.943, 7.645], [7.884, 5.744, 8.654], [0.026, 6.441, 5.652], [3.903, 4.54, 6.1], [12.0, 14.09, 11.98], [11.366, 9.989, 1.119], [6.238, 4.282, 11.172], [2.298, 9.568, 2.803], [7.571, 2.047, 2.771], [5.664, 11.371, 9.166], [13.652, 7.182, 14.21], [6.706, 0.573, 10.753], [6.491, 2.739, 7.166], [11.349, 11.17, 6.7], [2.161, 3.515, 12.834], [13.957, 7.02, 3.449], [11.859, 0.021, 4.05], [2.566, 9.946, 0.476], [10.444, 9.649, 3.268], [14.15, 3.916, 0.44], [6.817, 11.054, 0.356], [12.115, 1.2, 0.772], [10.061, 2.209, 6.246], [6.863, 2.33, 12.318], [6.259, 9.105, 9.28]]}}, "run_times": ["melt and quench on a learned NEP in LAMMPS, and an anneal on PET-MAD-S 1.6, 6 runs (100 atoms): 1,064 to 1,419 s each on 4 vCPUs (AMD EPYC, Intel Xeon).", "r²SCAN+rVV10 relaxation in VASP, 6 runs (100 atoms): 663 to 2,083 s each on 16 vCPUs (AMD EPYC, Intel Xeon).", "r²SCAN response to a field in VASP, 4 runs (100 atoms): 1,435 to 2,652 s each on 16 vCPUs (AMD EPYC).", "r²SCAN+rVV10 force constants in VASP, 4 runs (100 atoms): 408 to 876 s each on 16 vCPUs (AMD EPYC, Intel Xeon).", "r²SCAN+rVV10 elastic constants in VASP, 6 runs (100 atoms): 804 to 1,569 s each on 16 vCPUs (AMD EPYC, Intel Xeon).", "HSE06 levels in VASP, 4 runs (100 atoms): 183 to 246 s each on 16 vCPUs (AMD EPYC, Intel Xeon).", "r²SCAN optical spectrum in VASP, 4 runs (100 atoms): 616 to 872 s each on 16 vCPUs (AMD EPYC)."]}